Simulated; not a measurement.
{"formula": "AcSBr", "space_group": "P2_1/c", "property": "spin–orbit splittings at the band edges", "method": {"name": "r²SCAN with spin–orbit coupling", "program": "dft", "known_error": "In our tests on 11 semiconductors with no atom heavier than tellurium, r²SCAN's split-off energies were typically 5% under the measured ones (in Carrier and Wei, arXiv:cond-mat/0403409), while its gaps are usually too narrow, and its spin splittings have had only one test against measurement (Sakano et al., arXiv:1205.3005)."}, "notes": ["The bands, and so the gap, were made self-consistent with spin–orbit coupling, with no atom moved.", "The crystal has an inversion, which with time reversal keeps every level twofold, so no band's spins are split.", "Coordinates of k are in the reciprocal axes of the conventional cell.", "The remaining notes are on the crystal's structure and ground state.", "The gap in r²SCAN+rVV10 is typically 20 to 30% too narrow, by our tests."], "values": {"r²SCAN_gap_without_the_coupling_eV": 3.64, "r²SCAN_gap_with_the_coupling_eV": 3.64, "valence_top_at": "near k = (0.5, 0.31, 0)", "conduction_bottom_at": "Γ", "valence_spin_splitting_meV": 0, "valence_spin_splitting_coefficient_α_eV_Å": 0, "conduction_spin_splitting_meV": 0, "conduction_spin_splitting_coefficient_α_eV_Å": 0}, "structure": {"cell": {"a": 7.373, "b": 7.382, "c": 7.174, "beta": 98.21}, "sites": [["Ac", "4e", 0.1888, 0.0299, 0.2853], ["S", "4e", 0.0438, 0.7427, 0.5062], ["Br", "4e", 0.4048, 0.0999, 0.724]], "relaxed_in": "r²SCAN+rVV10", "starting_structure": "a guess, made by putting other elements into another crystal's structure, and relaxing or resizing it with learned potentials"}, "ground_state": {"method": "r²SCAN+rVV10", "program": "dft", "energy_above_hull_meV_per_atom": 4, "magnetic_order": "none"}, "notes_on_the_results": {"notes": ["Without the coupling, neither edge is a threefold level that lies clear of the other bands, so no split-off energy is given."]}, "run_times": {"this_property": ["r²SCAN single point, 2 runs (12 atoms): 28 s (96 k-points) and 37 s (24 k-points) on 4 vCPUs (Intel Xeon).", "r²SCAN single point with band energies (12 atoms, 24 k-points, bands at 73 k-points): 27 s on 16 vCPUs (Intel Xeon).", "r²SCAN single point with band energies (12 atoms, 24 k-points, bands at 30 k-points): 21 s on 4 vCPUs (Intel Xeon).", "r²SCAN+SOC single point with band energies (12 atoms, 24 k-points, with a search for the band edges over many further k-points): 14 min on 16 vCPUs (Intel Xeon).", "Together these used 4.1 vCPU-hours."]}}